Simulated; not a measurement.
{"formula": "Ba2NpO4", "space_group": "I4/mmm", "property": "band gap", "method": {"name": "HSE06, without phonons or spin–orbit coupling", "program": "dft", "known_error": "We have no test on such magnets, and in our tests on four magnetic dioxides of actinides HSE06 missed the measured gap by 0.3 eV on average."}, "notes": ["Spin–orbit coupling, which is left out, splits a partly filled f shell, and may change this gap markedly.", "Coordinates of k are in the reciprocal axes of the conventional cell.", "The remaining notes are on the crystal's structure and ground state.", "A partly filled 5f shell has several states in r²SCAN, and a calculation can end in one that is up to 0.1 eV per atom above the lowest, with another gap and another ranking of the magnetic orders.", "The ground state's moments on neptunium are the spins alone, without the orbital moments that spin–orbit coupling brings. The real moments on neptunium, and their order, may be quite different, or they may vanish.", "r²SCAN puts the filled 5f levels of neptunium too high and the empty ones too low, so the real gap may be much wider than r²SCAN's, as it was by 1.5 to 2 eV in our tests of three dioxides.", "r²SCAN can choose the wrong magnetic order, or give one to a crystal that really has none."], "caution": "Some of these results are doubtful; see the notes after them.", "structure": {"cell": {"a": 4.435, "c": 13.49}, "sites": [["Ba", "4e", 0, 0, 0.3522], ["Np", "2a", 0, 0, 0], ["O", "4c", 0, 0.5, 0], ["O", "4e", 0, 0, 0.1659]], "relaxed_in": "r²SCAN", "starting_structure": "a calculated one from the Alexandria database"}, "values": {"band_gap_eV": 2.71, "gap_type": "direct", "valence_top_at": "zone-boundary point k = (0, 0, 1)", "conduction_bottom_at": "zone-boundary point k = (0, 0, 1)", "least_direct_gap_eV": 2.71, "band_gap_with_spin_orbit_eV": null}, "ground_state": {"method": "r²SCAN", "program": "dft", "energy_above_hull_meV_per_atom": 15, "band_gap_eV": 0.99, "band_gap_with_spin_orbit_eV": 0.89, "magnetic_order": "ferromagnetic", "kind_of_order_is_decided_in_this_method": false}, "notes_on_the_results": {"notes": ["Both edges belong to the majority spin.", "HSE06's state is the lower of two that were found with the d or f orbitals filled differently, by 15 meV per atom.", "HSE06 with spin–orbit coupling isn't set up here for magnets. The change that the coupling makes in r²SCAN would leave a gap of 2.61 eV, but what it does to this partly filled shell there needn't hold in HSE06.", "The remaining notes are on the crystal's structure and ground state.", "The magnetic order is undecided, since an order that lay near or below parallel spins in rougher runs has no final run on this structure.", "A distortion to a lower symmetry shifts atoms by up to 0.02 Å, which is averaged out in the structure that is given."]}, "run_times": {"this_property": ["HSE06 single point with band energies, 2 runs (7 atoms, 60 k-points, bands at 4 k-points, spin-polarised): 2.4 to 4.1 min each on 16 vCPUs (Intel Xeon).", "PBEsol+U single point, 3 runs (7 atoms, 20 k-points, spin-polarised): 6 to 20 s each on 4 vCPUs (Intel Xeon), summing to 39 s.", "PBEsol+U search for the lowest filling of the orbitals (7 atoms, 20 k-points, spin-polarised, light settings): 57 s on 4 vCPUs (Intel Xeon).", "Together these used 1.9 vCPU-hours."]}}